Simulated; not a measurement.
{"formula": "Ti2VAlC", "space_group": "P4/mmm", "property": "Bader charges", "method": {"name": "r²SCAN, with Bader's analysis of the density", "program": "our DFT code", "known_error": "In our tests on over 100 crystals, our DFT code's and VASP's mean charges of an element differed by 0.01 e in the median, and by about 0.3 e at most, in perchlorates, where our DFT code's match a calculation with all the electrons."}, "notes": ["A Bader charge is not an oxidation state: in a salt it's usually smaller, and in an alloy it also counts how the atoms share the space.", "Our own script averages the atoms' charges, and gives any maximum of the density on a bond between two like atoms of a non-metal or metalloid to those atoms.", "Electrons between the atoms, as in an electride, count as an atom's unless the density has a maximum there.", "The remaining notes are on the crystal's structure and ground state.", "r²SCAN can give a metal moments that are too large, or that the real one lacks, and can choose the wrong order."], "values": {"mean_charges_e": {"Ti": 1.29, "V": 0.77, "Al": -1.04, "C": -2.31}, "mean_basin_volumes_Å3": {"Ti": 10.8, "V": 12.6, "Al": 22.1, "C": 13.2}}, "structure": {"cell": {"a": 4.186, "c": 3.972}, "sites": [["Ti", "2e", 0, 0.5, 0.5], ["V", "1a", 0, 0, 0], ["Al", "1c", 0.5, 0.5, 0], ["C", "1b", 0, 0, 0.5]], "relaxed_in": "r²SCAN", "starting_structure": "a calculated one from the Alexandria database"}, "ground_state": {"method": "r²SCAN", "program": "our DFT code", "energy_above_hull_meV_per_atom": 60, "magnetic_order": "antiferromagnetic"}, "run_times": {"this_property": ["Our DFT code, r²SCAN single point with Bader charges (10 atoms, 648 k-points, spin-polarised): 48 s on 4 vCPUs (AMD EPYC)."]}}